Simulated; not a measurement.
{"formula": "C8H11FeO5", "space_group": "P2_1/m", "property": "magnetic ground state among collinear orders", "method": {"name": "r²SCAN+rVV10", "program": "dft", "known_error": "On insulators without a U in our tests, it told rightly whether a magnet has a net moment or is an antiferromagnet in 124 of 135, missed measured ordered moments by 0.4 μB on average, and gave an order to 9 of 22 that really have none. Its competing phases and elements may have used one too. Put on one zero, their energies agreed within 0.13 meV per atom in nine of ten, but about one magnetic run in fifty ended in another state."}, "notes": ["The moments are spins alone, and a site's is that within a sphere whose radius is about 0.4 of its atom's shortest bond.", "A label such as O2 counts that element's sites, in the structure's order.", "Without a U, the gap in r²SCAN+rVV10 of a compound with moments on an open d shell can be several times too narrow."], "caution": "Some of these results are doubtful; see the notes after them.", "values": {"magnetic_order": "antiferromagnetic", "kind_of_order_is_decided_in_this_method": true, "net_moment_μB_per_formula_unit": 0.0, "site_moments_μB": {"Fe": [3.92, -3.92], "O2": [0.06, -0.06], "O3": [0.06, -0.06]}, "list_of_orders": [{"order": "spins opposed in all of the Fe–Fe pairs at 3.46 Å, none at 7.72 Å and all at 8.48 Å", "energy_meV_per_magnetic_atom": -66}, {"order": "the ground state's order (spins opposed in all of the Fe–Fe pairs at 3.46 Å, none at 7.72 Å and none at 8.48 Å)", "energy_meV_per_magnetic_atom": -66}, {"order": "spins opposed in all of the Fe–Fe pairs at 3.46 Å, all at 7.72 Å and none at 8.48 Å", "energy_meV_per_magnetic_atom": -66}, {"order": "spins opposed in all of the Fe–Fe pairs at 3.46 Å, all at 7.72 Å and all at 8.48 Å", "energy_meV_per_magnetic_atom": -66}, {"order": "parallel spins", "energy_meV_per_magnetic_atom": 0}]}, "structure": {"cell": {"a": 7.713, "b": 6.885, "c": 8.499, "beta": 107.2}, "sites": [["Fe", "2a", 0, 0, 0], ["H", "2e", 0.1698, 0.25, 0.1923], ["H", "2e", 0.4381, 0.25, 0.0583], ["H", "2e", 0.5813, 0.25, 0.5515], ["H", "4f", 0.1499, 0.5622, 0.6033], ["H", "4f", 0.2853, 0.0625, 0.503], ["H", "4f", 0.4283, 0.0619, 0.8083], ["H", "4f", 0.4345, 0.0585, 0.2928], ["C", "2e", 0.5629, 0.25, 0.1626], ["C", "2e", 0.713, 0.25, 0.5246], ["C", "2e", 0.7165, 0.25, 0.0845], ["C", "2e", 0.8484, 0.25, 0.6953], ["C", "4f", 0.28, 0.5672, 0.5755], ["C", "4f", 0.436, 0.5665, 0.7355], ["O", "2e", 0.1169, 0.25, 0.0742], ["O", "4f", 0.1024, 0.5877, 0.2371], ["O", "4f", 0.227, 0.5873, 0.9485]], "relaxed_in": "r²SCAN+rVV10", "starting_structure": "a measured one from the Crystallography Open Database"}, "ground_state": {"method": "r²SCAN+rVV10", "program": "dft", "energy_above_hull_meV_per_atom": 104}, "notes_on_the_results": {"notes": ["By their coarse meshes of k-points, the list's energies can be several meV off.", "Spins are opposed in all of the Fe–Fe pairs at 3.44 Å. The spins form alternating (010) layers, 3.4 Å apart.", "This is the lowest state found from 13 collinear starts. The list's distances and energies, per Fe, are from rougher runs with fewer k-points, on the structure relaxed from parallel spins. With the two compared states relaxed and with the full k-points, this state lies 70 meV per Fe below parallel spins. The list leaves out further states, from −35 up."]}}